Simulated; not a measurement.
{"property": "binding of a point defect to a dislocation", "host": "CdTe", "host_structure": "zinc-blende", "dislocation": "Frank partial of interstitial type", "burgers_vector": "1/3⟨111⟩, 3.79 Å long", "line": "⟨110⟩", "fault_plane": "{111}", "core": "Cd core", "form": "a bonding that the learned potential proposed", "defect": "As in place of Te", "series": ["Substitutes for Te, and its vacancy, at the Frank partial of interstitial type (Cd core) in CdTe, by defect", "As in place of Te at the dislocations of CdTe, by dislocation"], "definition": "The defect's energy in the perfect crystal less that at its best place found at the core, each over the same cell without it, so that a positive value means attraction. The defect is defined by the atoms added and removed, and may take any shape. The main value has the Fermi level 65% of the way up each method's own gap, which is about as near to the middle as the clean cores stay neutral in HSE06, and on each side the charge that HSE06 makes stable there, among those found. The cores' own bands keep their filling.", "cell": "A periodic cell of 624 atoms, 18.5 Å long along the line, has two straight dislocations of opposite sign, joined by a ribbon of extrinsic stacking fault. Each lies 24 Å from the nearest other, and the cell was strained to cancel its mean stress, except along the line. The two cores are chemically unlike, and can carry opposite charges, which shifts each one's electrostatic potential. One dislocation takes the defect.", "method": "Plane-wave PAW DFT in our DFT code, at 0 K, with no vibrations or spin–orbit coupling. Every run has a cutoff of 330 eV (the middle of its fade, and below the program's default for many elements), with our DFT code's larger frozen core for Cd and Te, and Gaussian smearing of 0.01 eV. r²SCAN relaxed the structures, at its own lattice. The values in HSE06 and a dielectric-dependent r²SCAN hybrid (13.3% exact exchange, which is 1/ε∞ in r²SCAN) are single points on those. Each supercell's energy follows our DFT code's search for lower electronic states, magnetic ones included. The reference is a perfect supercell of 576 atoms with the same length along the line. Forces are under 0.02 eV/Å, at the k-point (¼, ¼, ¼). Charged cells have Kumagai and Oba's correction, with r²SCAN's static permittivity (a mean of 10.7), and the two cells are aligned by the potential at the atoms farthest from the cores. A charge counts only where our own test finds its carriers bound to the defect, and not spread through the cell or along a core. A carrier that only a hybrid's own relaxation would trap is missed.", "search": "At the core the learned potential PET-MAD made 62 relaxations, from unlike sites and from random leaps. At each charge of the main search another learned potential relaxed 42 starts. DFT relaxed 46 structures: the lowest of those and some sites picked for their strain or bonding, and at other charges its own lowest and some with a bond opened. The perfect crystal was searched likewise, with 6 in DFT.", "known_errors": "This kind of calculation missed its small check against measurements. In Si, r²SCAN binds neutral O 44% and neutral B 90% more strongly than measured, and neutral Au 53% more weakly, though measurements average over sites. A weaker check of sites, mostly against images of nitride alloys, passed with 9 of 10: in eight cases in GaN, AlN and diamond (four from one experiment) r²SCAN puts the solute on the observed side of the core, as its size alone would, and in GaN it picks the dislocation that gathers more Al, but not the one that gathers more Mg. Binding energies in other hosts, and the charge levels, are unchecked. In 15 repeats, a cell with 1.8 times the atoms changed r²SCAN's binding by 0.025 eV (3%) on average, and by up to 0.08 eV (20%) for a charged dopant in GaAs. In 5, a longer line changed it by 0.016 eV (1%) on average. In 29 random cases, two searches from different seeds, one twice as wide and neither with exchanges of atoms, gave main values within 0.05 eV in 25. For a vacancy and an interstitial in SiC they differed by 0.6 and 0.7 eV (19 and 66%). In 6 cases the energy at some charge differed by over 0.1 eV, so the other charges and the levels are less sure. On 67 bindings in 14 semiconductors, r²SCAN in VASP differed by 0.024 eV (2%) on average, and at most by 0.18 eV (43%), for Cu in InP. That leaves out five in which VASP ended in another spin state, and those in which it gave no value. In 58 tests of r²SCAN, PBEsol and RPBE on small cells, these settings gave forces within 0.5% of those at 600 eV with the default cores.", "doubts": ["A charged defect's binding here includes the electrostatic potential of a charged line, which depends on the distance to the other core, and in a real crystal on its screening.", "Some of these results are doubtful; see the notes after them."], "charge": {"at_the_core": 1, "in_the_perfect_crystal": -1}, "binding_energy_eV": {"r²SCAN": 0.46, "HSE06": 0.58, "dielectric-dependent r²SCAN hybrid": 0.32}, "agreement": "All find attraction. They span 0.26 eV, or 57% of their mean size.", "by_charge": {"+3": {"r²SCAN at the core": "5 Cd at 2.59–2.88 Å, 0.0 μB, but not stable while the clean core is neutral, so the core itself may hold these carriers", "r²SCAN in the perfect crystal": "not calculated"}, "+2": {"r²SCAN at the core": "5 Cd at 2.58–2.96 Å, 1.0 μB, but not stable while the clean core is neutral, so the core itself may hold these carriers", "r²SCAN in the perfect crystal": "not calculated"}, "+1": {"r²SCAN at the core": "4 Cd at 2.58–2.70 Å, 0.0 μB", "r²SCAN in the perfect crystal": "3 Cd + 1 Te at 2.61–2.70 Å, 0.0 μB, and metastable, as freeing carriers to a band gains 0.34 eV"}, "0": {"r²SCAN at the core": "5 Cd at 2.71–2.79 Å, 1.0 μB", "r²SCAN in the perfect crystal": "4 Cd at 2.59–2.60 Å, 1.0 μB", "binding_eV": {"r²SCAN": 0.8}}, "−1": {"r²SCAN at the core": "4 Cd at 2.59–2.62 Å, 0.0 μB", "r²SCAN in the perfect crystal": "4 Cd at 2.58 Å, 0.0 μB", "binding_eV": {"r²SCAN": 0.1, "HSE06": 0.12}}}, "charge_levels": {"about": "Transitions between the charges that count, in eV above the perfect crystal's valence edge, so with no shallow, hydrogen-like ones. HSE06 has only the charges that r²SCAN makes stable, or nearly so, in or near its gap, at the core or in the crystal. The core's are given only within the window in which the clean core stays neutral, as judged by the clean array's bands and by opening or forming a bond to trap two carriers, with like trials of one.", "r²SCAN": {"crystal's_gap": 1.17, "in_the_perfect_crystal": {"0/−1": 0.08}, "window": [0.67, 1.15], "at_the_core": {"+1/−1": 0.94}, "binding_eV_with_the_Fermi_level_at_the_window's_ends": [0.65, 0.1]}, "HSE06": {"crystal's_gap": 1.52, "in_the_perfect_crystal": {"+1/−1": 0.19}, "window": [0.93, 1.49], "at_the_core": {"+1/−1": 1.21}, "binding_eV_with_the_Fermi_level_at_the_window's_ends": [0.69, 0.12]}}, "by_place": {"about": "r²SCAN's binding at each unlike place that it relaxed, with the charge −1 there and in the perfect crystal. It leaves out 2 where the defect didn't hold that charge or the other dislocation changed, which may be lower.", "columns": ["x from the core's middle (Å)", "y", "the clean site's volume (% over the crystal's)", "nearest atoms", "binding (eV)"], "rows": [[-5.9, -1.4, 3.5, "4 Cd at 2.59–2.62 Å", 0.1], [-1.8, -1.7, 2.8, "4 Cd at 2.63–2.67 Å", 0.08], [-1.7, -1.7, 2.9, "4 Cd at 2.63–2.67 Å", 0.08], [-3.2, 2.5, 6.2, "4 Cd at 2.61–2.65 Å", 0.06], [0.7, 3.6, -3.0, "4 Cd at 2.56–2.59 Å", 0.06], [12.8, -10.8, 0.1, "4 Cd at 2.58 Å", 0.0, "between the dislocations"], [3.4, 0.4, -9.7, "5 Cd at 2.59–2.98 Å", -0.11], [3.4, 0.4, -9.3, "5 Cd at 2.59–3.00 Å", -0.12], [-2.2, -1.9, 2.8, "4 Cd at 2.57–2.65 Å", -0.44], [-1.4, -0.1, 2.8, "4 Cd at 2.56–2.66 Å", -0.62]]}, "structures_in_r²SCAN": {"about": "Of the main states. Atoms are given in Å from the guest, with z along the line, and at the core y normal to {111}. The crystal's nearest neighbours are 2.84 Å apart. A Löwdin charge depends on its basis, and suits only a comparison of the two places.", "clean_core": {"period_ang": 4.64, "in_9.27_ang_of_line": {"rings_of_3_4_5_or_7_atoms": {"5": 2, "7": 4}, "atoms_without_their_four_usual_neighbours": {"Cd bonded to 1 Cd and 2 Te": 4}}, "shortest_and_longest_bonds_ang": {"Cd–Te": [2.79, 2.97], "Cd–Cd": [2.66, 2.66]}, "least_and_greatest_bond_angle_deg": [76, 154]}, "at_the_core": {"ang_from_the_core's_middle": 2.4, "side": "away from the extra half-plane (stretched)", "clean_site's_Voronoi_volume_percent_over_the_crystal's": 2.8, "clean_site's_neighbours": {"Cd": 4}, "electron's_potential_energy_at_the_clean_site_over_the_far_atoms'_eV": -0.14, "nearest_atoms": "4 Cd at 2.58–2.70 Å", "ang_off_its_site": 0.17, "host_atoms_that_moved_over_0.3_bonds": 4, "Lowdin_charge_e": -1.31, "moment_added_to_the_cell_muB": 0.0, "charge_correction_eV": 0.06, "atoms": ["As 0.00 0.00 0.00", "Cd 2.53 0.29 0.42", "Cd -1.18 1.05 2.15", "Cd -1.17 1.11 -2.13", "Cd -0.06 -2.70 0.01", "Cd 2.19 0.87 -3.15", "Cd 2.49 2.98 -1.56", "Te -2.80 -3.63 -0.01", "Te -3.98 0.30 -2.33", "Te -4.01 0.28 2.32", "Te 0.12 0.06 4.71", "Te 0.04 -0.07 -4.80", "Te 4.04 -1.22 -2.35", "Te 4.16 -1.20 2.19", "Te 1.06 -4.16 2.28", "Te -1.48 4.06 2.27", "Te 1.05 -4.21 -2.28", "Te -1.43 4.12 -2.38"]}, "in_the_perfect_crystal": {"nearest_atoms": "4 Cd at 2.58 Å", "ang_off_its_site": 0.01, "host_atoms_that_moved_over_0.3_bonds": 0, "Lowdin_charge_e": -1.41, "moment_added_to_the_cell_muB": 0.0, "charge_correction_eV": 0.06, "atoms": ["As 0.00 0.00 0.00", "Cd 2.43 0.85 0.00", "Cd -0.01 -2.58 -0.01", "Cd -1.21 0.86 -2.11", "Cd -1.21 0.86 2.11", "Te 1.32 -3.76 2.28", "Te -3.97 0.02 2.32", "Te -3.97 0.02 -2.32", "Te -1.33 3.74 -2.32", "Te 2.68 3.74 0.00", "Te -1.33 3.74 2.32", "Te 1.32 -3.77 -2.28", "Te -2.64 -3.77 0.00", "Te -0.01 0.02 4.60", "Te 3.99 0.02 2.28", "Te -0.02 0.02 -4.60", "Te 4.00 0.02 -2.28"]}}, "notes_on_the_results": {"doubts": ["Atoms over two bonds from the defect moved by up to 2.6 Å, so the core has shifted or been rebuilt, and the value holds for one defect in each 19 Å of line."]}, "run_times": ["r²SCAN relaxation of the host alone in the dipole's cell, with a search for lower electronic states, in our DFT code (624 atoms): 90 s on one H100.", "a search of a defect's sites and shapes, with the learned potential PET-MAD, 2 runs (576 to 624 atoms): 234 to 275 s each on 16 vCPUs (AMD EPYC).", "r²SCAN relaxation of the defect in the dipole's cell, with a search for lower electronic states, in our DFT code, 46 runs (624 atoms): 93 to 925 s each on one H100.", "relaxations with a learned potential, and not DFT, 8 runs (576 to 624 atoms): 4 to 14 s each on one shared H100.", "r²SCAN relaxation of the host after the guest has left, in the dipole's cell, with a search for lower electronic states, in our DFT code, 10 runs (624 atoms): 90 to 238 s each on one H100.", "HSE06 single point of the defect in the dipole's cell, with a search for lower electronic states, in our DFT code, 3 runs (624 atoms): 227 to 234 s each on one H100.", "HSE06 single point of the host alone in the dipole's cell, with a search for lower electronic states, in our DFT code (624 atoms): 216 s on one H100.", "r²SCAN relaxation of carriers that the clean core traps, in the dipole's cell, with a search for lower electronic states, in our DFT code, 7 runs (624 atoms): 167 to 563 s each on one H100.", "HSE06 single point of carriers that the clean core traps, in the dipole's cell, with a search for lower electronic states, in our DFT code, 2 runs (624 atoms): 215 to 216 s each on one H100.", "dielectric-dependent r²SCAN hybrid single point of the defect in the dipole's cell, with a search for lower electronic states, in our DFT code (624 atoms): 339 s on one H100.", "dielectric-dependent r²SCAN hybrid single point of the host alone in the dipole's cell, with a search for lower electronic states, in our DFT code (624 atoms): 301 s on one H100.", "r²SCAN relaxation of the host alone in the perfect supercell, with a search for lower electronic states, in our DFT code (576 atoms): 61 s on one H100.", "r²SCAN relaxation of the defect in the perfect supercell, with a search for lower electronic states, in our DFT code, 6 runs (576 atoms): 77 to 216 s each on one H100.", "HSE06 single point of the defect in the perfect supercell, with a search for lower electronic states, in our DFT code, 3 runs (576 atoms): 187 to 231 s each on one H100.", "HSE06 single point of the host alone in the perfect supercell, with a search for lower electronic states, in our DFT code (576 atoms): 135 s on one H200.", "dielectric-dependent r²SCAN hybrid single point of the defect in the perfect supercell, with a search for lower electronic states, in our DFT code (576 atoms): 286 s on one H100.", "dielectric-dependent r²SCAN hybrid single point of the host alone in the perfect supercell, with a search for lower electronic states, in our DFT code (576 atoms): 201 s on one H200."]}